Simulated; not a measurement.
{"formula": "CdS", "space_group": "P6_3mc", "property": "a dopant's or impurity's charge states, levels and formation energy", "of": {"defect": "Bi on Cd's site"}, "series": ["Guests on Cd's site in CdS (P6_3mc)", "Bi on Cd's site in different crystals"], "results": {"r²SCAN+rVV10": {"method": {"name": "r²SCAN+rVV10 supercell at one k-point, searched from several starting structures in PBEsol, corrected for its size, and set against HSE06's band edges, with the energies of the states that are stable or nearly so from a larger supercell of 96 atoms", "program": "VASP 6.6.1 for the supercells and the alignment of the band edges, and our DFT code for the host's permittivities, gap in HSE06 and competing phases, with our own scripts for the search, the relaxations and the size correction", "known_error": "As it's run here, against 16 measured levels of s and p elements on a site (12 in Si or Ge), this method was 0.09 eV off on average, or 7% of the gap (34% at worst), where guessing mid-gap is 31% off. That passed our mark. It gave no value for 2 more. The tests of the method as it's run here weren't blind: the calculation, and our rules for which values count, were refined after results on those cases had been seen, though nothing was fitted to them. Formation energies were checked only for 8 interstitial 3d metals in Si, and were 0.43 eV (16%) from measured ones on average, and mostly too low.", "formation_energies": "They are VASP's, all raised by 0.01 eV, which is our DFT code's difference from it on single points at a charge of +1, each with its own elements. That is because VASP's PAW files here are lighter."}, "values": {"host_band_gap_in_HSE06_eV": 2.23, "stable_charges": [1, 0], "further_charges_may_be_stable": true, "transition_levels": [{"charges": "+1/0", "rests_on": "the carrier's orbital in the distorted cell without it, which avoids self-interaction", "above_valence_band_eV": 2.09, "below_conduction_band_eV": 0.14, "kind": "electron localised at the defect"}], "formation_energy_with_fermi_level_at_valence_band_top_eV": {"+3": 0.16, "+2": -0.5, "+1": -0.63, "0": 1.46}, "formation_energy_with_fermi_level_in_mid_gap_eV": 0.49, "growth_for_these_energies": {"favours_the_defect": "most", "chemical_potentials_from_elements_at_0_K_eV": {"Bi": 0.0, "Cd": -0.81}, "in_equilibrium_with": ["elemental Bi", "solid Bi₂CdS₄ (structure by analogy)"]}, "unpaired_electrons": {"+1": 0, "0": 1}}, "bader_charges": {"method": "Bader's partition of r²SCAN+rVV10's density in our DFT code, on VASP's structures and spins, in units of e. They are usually much smaller than formal charges.", "by_the_cell's_charge": {"+1": {"guest": 1.34, "atom_that_it_replaces": 0.94, "nearest_neighbours": [{"element": "S", "count": 4, "mean_charge": -0.92, "in_the_perfect_crystal": -0.94}]}}}, "second_code": {"method": "Our DFT code repeated the stable states in r²SCAN+rVV10 as single points on VASP's structures and spins, with its own PAW files and its own energies of the elements. It then searched each for a lower electronic state, with the spin free and the atoms held. The structures, the band edges, any change in a larger supercell and any hydrogen-like estimate are taken from the first calculation, so those aren't checked. For a localised carrier only the closed shell at its structure was repeated, since its energy is taken from that.", "levels_above_valence_band": {"(+1/0)": {"VASP_eV": 2.09, "dft_eV": 2.1, "difference_as_percent_of_the_gap": 0.6}}, "formation_energy_from_the_elements_in_mid_gap": {"VASP_eV": 1.29, "dft_eV": 1.3, "difference_as_percent": 0.5}, "search_by_charge": {"+1": "It found no state more than 0.05 eV lower."}}}, "HSE06": {"method": {"name": "HSE06 supercell at one k-point, with the atoms relaxed from where r²SCAN+rVV10 left them after a search in PBEsol, and corrected for its size, with r²SCAN+rVV10's changes of energy in a larger supercell of 96 atoms", "program": "Our DFT code, after the semilocal runs in VASP 6.6.1, with our own scripts for the search, the relaxations and the size correction", "known_error": "As it's run here, against 18 measured levels of s and p elements on a site (13 in Si or Ge), this method was 0.08 eV off on average, or 9% of the gap (36% at worst), and mostly too high, where guessing mid-gap is 32% off. That passed our mark. The tests of the method as it's run here weren't blind: the calculation, and our rules for which values count, were refined after results on those cases had been seen, though nothing was fitted to them."}, "values": {"host_band_gap_eV": 2.23, "stable_charges": [1, 0], "further_charges_may_be_stable": true, "transition_levels": [{"charges": "+1/0", "rests_on": "a hydrogen-like model with r²SCAN's band mass", "above_valence_band_eV": 2.2, "below_conduction_band_eV": 0.03, "kind": "shallow donor"}]}}, "DD-RSH-CAM": {"method": {"name": "DD-RSH-CAM supercell at one k-point, with the atoms relaxed from where r²SCAN+rVV10 left them after a search in PBEsol, and corrected for its size, with r²SCAN+rVV10's changes of energy in a larger supercell of 96 atoms", "program": "Our DFT code, after the semilocal runs in VASP 6.6.1, with our own scripts for the search, the relaxations and the size correction", "known_error": "As it's run here, against 16 measured levels of s and p elements on a site (13 in Si or Ge), this method was 0.10 eV off on average, or 10% of the gap (42% at worst), and mostly too high, where guessing mid-gap is 31% off. That passed our mark. It gave no value for 2 more. The tests of the method as it's run here weren't blind: the calculation, and our rules for which values count, were refined after results on those cases had been seen, though nothing was fitted to them."}, "values": {"host_band_gap_eV": 2.81, "stable_charges": [2, 1, 0], "further_charges_may_be_stable": true, "transition_levels": [{"charges": "+2/+1", "above_valence_band_eV": 0.28, "below_conduction_band_eV": 2.53}, {"charges": "+1/0", "above_valence_band_eV": 2.69, "below_conduction_band_eV": 0.12}], "capture_of_a_carrier": {"charge_before": 2, "captures": "electron", "zero_phonon_line_eV": 2.53, "relaxation_energy_eV": 0.38, "mean_phonon_energy_meV": 36, "huang_rhys_factor": 10.4, "classical_barrier_to_nonradiative_capture_eV": 3.04, "emission_peak_if_radiative_eV": 2.15, "emission_width_at_300_K_eV": 0.36}}}}, "agreement": "The functionals r²SCAN+rVV10, HSE06 and DD-RSH-CAM agree that this defect can turn positive (a donor level), but not on its charges: in r²SCAN+rVV10 and HSE06 it is stable at a charge of +1 and 0; in DD-RSH-CAM at +2, +1 and 0. A level counts here however deep it is, and needn't dope the crystal. Further charges may be stable in each. The one level that can be compared is (+1/0): r²SCAN+rVV10, HSE06 and DD-RSH-CAM put it 94%, 99% and 96% of the way up their gaps, and differ by 5% of the gap. In HSE06 it is taken as shallow, with a hydrogen-like model's depth. These results aren't independent: the hybrids start from r²SCAN+rVV10's structures and spins, or from each other's, and try no other charge, and r²SCAN+rVV10 takes HSE06's band edges.", "formation_energy_from_the_elements_in_mid_gap": {"about": "The guest comes from its element at 0 K, and any atom that it replaces returns to its own, so no compound limits their chemical potentials. The Fermi level is in the middle of HSE06's gap, and each method has its own lowest charge there. The elements have r²SCAN's structures and magnetic orders in each method, but for weak moments and moves worth under 0.05 eV, and any change that r²SCAN found in a larger supercell is added in each. Unless it's noted otherwise, the r²SCAN and rev-vdW-DF2 values are VASP's, shifted by our DFT code's difference from it on single points in r²SCAN. The HSE06 value comes from the same code and supercells as its levels, with no dispersion forces. The rev-vdW-DF2 value comes from single points in VASP on r²SCAN's structures and spins, at each charge within 0.5 eV of the lowest in r²SCAN. HSE06's and rev-vdW-DF2's formation energies haven't been checked against measurements.", "r²SCAN+rVV10": {"program": "VASP, shifted towards our DFT code", "charge": 1, "energy_eV": 1.3}, "HSE06": {"program": "our DFT code", "charge": 1, "energy_eV": 1.44, "by_charge_with_fermi_level_at_valence_band_top_eV": {"+1": 0.33}}, "rev-vdW-DF2": {"program": "VASP, shifted towards our DFT code", "charge": 1, "energy_eV": 1.09}, "agreement": {"on_the_sign": "they agree", "spread_eV": 0.35, "spread_as_percent_of_the_mean_size": 27}}, "explaining_quantities": {"about": "These are for the first supercell, and the charges that came out stable, except those whose energy is only an estimate. Each functional relaxes from the last one's structure, and stops once it's predicted to gain under 8 meV more (16 in r²SCAN, after its first step), so distances may be a few hundredths of an Å off its own minimum, or still the last one's. One k-point can split bonds that should be equal, by as much as 6% for a soft centre in a narrow gap, and so a splitting of that size doesn't show a real distortion. A guest's move off its site may be false too. Orbitals are Kohn–Sham ones at the supercell's one k-point, which misses the band edges, and count from that functional's own valence-band top with no correction for the cell's charge, so they aren't transition levels. The nearest atoms needn't all be bonded.", "host_band_edges_on_r²SCAN+rVV10's_structure_with_the_mean_potentials_aligned": {"r²SCAN+rVV10": {"valence_band_top_eV": 0.0, "conduction_band_bottom_eV": 1.6}, "HSE06": {"valence_band_top_eV": -0.38, "conduction_band_bottom_eV": 1.85}}, "host_static_permittivity_in_r²SCAN_principal_values": [8.5, 8.5, 9.1], "r²SCAN+rVV10": {"moments_and_shares": "within VASP's atomic spheres", "nearest_atoms_of_the_replaced_atom_Å": {"S": [2.53, 2.53, 2.53, 2.54]}, "by_charge": {"+1": {"no_atom_moved_in_this_functional": true, "nearest_atoms_Å": {"S": [2.69, 2.69, 2.69, 2.71]}, "guest_off_its_site_Å": 0.03, "largest_move_of_a_host_atom_Å": 0.18, "the_cell's_moment_μB": 0, "highest_filled_orbital": {"eV": -0.08, "percent_on_the_guest": 13}, "lowest_empty_orbital": {"eV": 2.48, "percent_on_the_guest": 13}}, "0": {"nearest_atoms_Å": {"S": [2.7, 2.7, 2.71, 3.12]}, "guest_off_its_site_Å": 0.7, "largest_move_of_a_host_atom_Å": 0.43, "percent_of_the_trapped_carrier_on_the_guest": 61}}}, "HSE06": {"moments_and_shares": "Hirshfeld's and Voronoi's, in our DFT code", "nearest_atoms_of_the_replaced_atom_Å": {"S": [2.53, 2.53, 2.53, 2.54]}, "by_charge": {"+1": {"nearest_atoms_Å": {"S": [2.67, 2.68, 2.68, 2.69]}, "guest_off_its_site_Å": 0.03, "largest_move_of_a_host_atom_Å": 0.17, "the_cell's_moment_μB": 0, "highest_filled_orbital": {"eV": 0.1, "percent_on_the_guest": 10}, "lowest_empty_orbital": {"eV": 3.13, "percent_on_the_guest": 9}}}}, "DD-RSH-CAM": {"moments_and_shares": "Hirshfeld's and Voronoi's, in our DFT code", "nearest_atoms_of_the_replaced_atom_Å": {"S": [2.53, 2.53, 2.53, 2.54]}, "by_charge": {"+2": {"nearest_atoms_Å": {"S": [2.59, 2.59, 2.59, 2.59]}, "guest_off_its_site_Å": 0.05, "largest_move_of_a_host_atom_Å": 0.13, "the_cell's_moment_μB": 1, "moment_on_the_guest_μB": 0.06, "highest_filled_orbital": {"eV": -0.11, "percent_on_the_guest": 13}, "lowest_empty_orbital": {"eV": 1.41, "percent_on_the_guest": 14}}, "+1": {"nearest_atoms_Å": {"S": [2.67, 2.67, 2.67, 2.68]}, "guest_off_its_site_Å": 0.03, "largest_move_of_a_host_atom_Å": 0.17, "the_cell's_moment_μB": 0, "highest_filled_orbital": {"eV": 0.23, "percent_on_the_guest": 11}, "lowest_empty_orbital": {"eV": 3.75, "percent_on_the_guest": 9}}, "0": {"nearest_atoms_Å": {"S": [2.67, 2.68, 2.7, 3.11]}, "guest_off_its_site_Å": 0.69, "largest_move_of_a_host_atom_Å": 0.39, "the_cell's_moment_μB": 1, "moment_on_the_guest_μB": 0.58, "highest_filled_orbital": {"eV": 1.83, "percent_on_the_guest": 50}, "lowest_empty_orbital": {"eV": 3.66, "percent_on_the_guest": 33}}}}}, "structure": {"host": {"relaxed_in": "r²SCAN+rVV10", "relaxed_by": "our DFT code", "cell": {"a": 4.144, "c": 6.736}, "sites": [["Cd", "2b", "1/3", "2/3", 0], ["S", "2b", "1/3", "2/3", 0.3768]], "starting_structure": "a measured one from the Crystallography Open Database"}, "defect_in_r²SCAN+rVV10": {"supercell_vectors_Å": [[8.287, 0.0, -6.736], [-4.144, 7.177, -6.736], [4.144, 7.177, 6.736]], "the_16_nearest_atoms_from_the_guest_by_charge_Å": {"+1": [["S", 2.21, -1.25, -0.89], ["S", -2.19, -1.28, -0.9], ["S", 0.01, 2.54, -0.9], ["S", 0.03, 0.01, 2.71], ["Cd", -2.11, -1.22, 3.41], ["S", 0.02, 0.02, -4.2], ["Cd", -2.06, -1.19, -3.46], ["Cd", -2.11, 3.63, 0.03], ["Cd", -2.08, -3.66, 0.03], ["Cd", 0.03, 2.48, 3.41], ["Cd", -4.22, 0.01, -0.01], ["Cd", 4.22, 0.03, 0.04], ["Cd", 2.1, -3.65, -0.01], ["Cd", 2.17, -1.22, 3.41], ["Cd", 2.13, 3.64, -0.01], ["Cd", 2.11, -1.19, -3.46]], "0": [["S", 0.66, -0.29, 2.6], ["S", 0.63, 2.36, -1.16], ["S", -1.78, -1.67, -1.19], ["S", 2.6, -1.4, -0.98], ["Cd", -3.65, -0.28, -0.19], ["Cd", -1.49, 3.36, -0.18], ["Cd", -1.49, -1.46, 3.26], ["Cd", 0.63, 2.17, 3.25], ["Cd", -1.47, -3.96, -0.16], ["S", -3.52, 2.11, -1.03], ["S", -3.52, -0.27, 2.33], ["Cd", -1.47, -1.49, -3.69], ["Cd", 0.65, 2.13, -3.68], ["S", -1.42, 3.33, 2.35], ["Cd", 2.76, 3.33, -0.22], ["S", 0.63, -0.28, -4.38]]}}}, "notes": {"on all the methods": ["Charges from +3 to +1 were calculated, and 0 only with a trapped electron, in a supercell of 48 atoms whose images lie 10.7 Å apart. There, at one mean-value k-point, away from Γ, VASP relaxed 18 defect structures with PBEsol, and then, with r²SCAN+rVV10, the best at each charge that the defect held. A relaxation stops, often at its first step in the second functional, once it is predicted to gain under 4 meV more in the first or 8 meV in the second (16 after its first step), and that gain is counted. One that runs out of steps may have up to 50 meV left. The size correction (after Kumagai and Oba) uses a static permittivity of 8.5 to 9.1 by axis. Of the structures in PBEsol, 8 began from random distortions, at charges of +2 and +1. Where PBEsol left other forms near the best there, the lowest few were relaxed in r²SCAN+rVV10 too. That stage found no clearly lower state that is counted.", "Only the nearest neighbours are listed, so longer bonds may be left out.", "Every value leaves out spin–orbit coupling, which in r²SCAN+rVV10 hardly changes the host's gap.", "The host was relaxed with its symmetry kept. On a coarser k-mesh that both codes took, VASP's gap with the supercell's PAW files differs from our DFT code's in HSE06 by −0.007 eV (−0.3%), and in DD-RSH-CAM by +0.011 eV (+0.4%).", "DD-RSH-CAM's share of exact exchange comes from the electronic permittivity in r²SCAN, and wasn't made self-consistent. Fitted to the screening in the random-phase approximation on r²SCAN's bands, its inverse range is 1.25 Å⁻¹.", "The search can still miss a lower structure. In 91 settled defects of a random sample, twelve further random starting structures at each charge that they held lowered the least energy at some Fermi level by over 0.1 eV in 11, in r²SCAN's first supercell. The median of those falls was 0.4 eV (17% of the gap), and the largest 1.9 eV. Counting unstable charges too, 27 of 424 states fell by over 0.1 eV. This record's values include no such further random structures.", "To scale any error here, 0.1 eV is 4.5% of this crystal's gap in HSE06. The tests and other runs of ours that the methods' notes cite mostly used earlier builds of the programs."], "on r²SCAN+rVV10": ["Aligned by the mean electrostatic potential, HSE06's valence-band top lies 0.38 eV below r²SCAN+rVV10's, and its conduction-band bottom 0.26 eV above r²SCAN+rVV10's, whose gap is 1.60 eV with the supercell's settings. Unless it is said below, a deep level stays put while those edges move, so its depth changes by that edge's shift.", "With r²SCAN+rVV10, VASP also relaxed the states that are stable or nearly so in a larger supercell, of 96 atoms whose images lie 13.5 Å apart, and corrected them likewise. That changed their energies by +0.01 eV at +2, −0.03 eV at +1 and −0.02 eV at 0 with the electron trapped. The results include those changes, while the structures are the first cell's. Any other charge takes the change of the nearest one that was repeated without a trapped carrier. Counting from the valence-band top, the first cell alone gave (+1/0) at 2.08 eV.", "At the level (+1/0) the electron is localised on a single Bi (one with 4 S neighbours). Its energy is taken from the orbital that it fills, in the distorted cell with that orbital empty, since r²SCAN would spread it out, and moves with the conduction-band bottom from r²SCAN to HSE06. It isn't known whether the defect can turn negative, since no starting structure put a second electron into the first one's distortion.", "At a charge of +1, it has 4 S at 2.70 Å, where Cd had 4 S at 2.53 Å. At a charge of 0 the defect has the localised electron. 61% of its orbital is on one Bi, with 14% on one S nearby. The Bi's 4 bonds to S, of 2.70 Å, change by between −0.01 and +0.43 Å. The Bi moves 0.61 Å relative to those neighbours.", "Spin–orbit coupling is left out, and could move a level in the 6p shell of Bi by half an eV or more, though hardly one in its 6s shell. No run was made at a negative charge, since the search stops where PBEsol shows no level of the defect's own for more electrons, so such a state isn't ruled out.", "These further numbers aren't settled. The distortion that traps the electron costs 0.78 eV, so that its light would peak at 1.30 eV.", "With the Fermi level less than 0.63 eV above the valence-band top its energy is below zero, so it would form until it had pushed the Fermi level back.", "The size correction reaches 2.1 eV in the first supercell, so the energy at a charge of +3 is less sure.", "The chemical potentials rest on energies at 0 K in r²SCAN+rVV10, by our DFT code, of the elements, the host and any competing phases, each relaxed within its symmetry and searched for lower magnetic states in small cells. Those phases were picked from lists of known and predicted crystals by earlier calculations and learned potentials' estimates, so one may have been missed. Unmeasured cells that seem to be only the host with a little of the guest weren't counted.", "The potentials depend on a compound of which our lists have no measured structure. If it isn't really so stable, the defect would usually cost less."], "on HSE06": ["Our DFT code then relaxed the perfect cell and four of the defect's structures in HSE06, on the same lattice but without dispersion forces. The perfect cell's atoms hardly moved. The valence-band top and the gap of 2.23 eV are HSE06's by our DFT code for the crystal's own cell, whose atoms were relaxed likewise, but on a k-mesh and with its symmetry kept. That hardly changed the gap.", "At each structure's end our DFT code searched for a lower electronic state, with the net spin free. The atoms were held in that search, so it can miss a state that is lower only once they have moved. For the states that count it found none more than 0.03 eV lower.", "With r²SCAN+rVV10, VASP also relaxed the states that are stable or nearly so in a larger supercell, of 96 atoms whose images lie 13.5 Å apart, and corrected them likewise. That changed their energies by +0.01 eV at +2, −0.03 eV at +1 and −0.02 eV at 0. HSE06 wasn't run in that cell, and its energies at those charges are given the same changes. Any other charge takes the change of the nearest one that was repeated without a trapped carrier. Where its own electron is spread and not trapped, that state takes the change of the one without it.", "As the Fermi level rises through the gap, the defect's charge goes from +1 to 0. (+1/0) is shallow: no deeper state of its electron was found, and a hydrogen-like model with a calculated band mass of 0.17 free-electron masses binds it by roughly 0.03 eV. No negative state was found to be stable in the gap (but no starting structure put a second electron into the first one's distortion).", "Counting from the valence-band top, the study from r²SCAN+rVV10's energies, in the same gap, has (+1/0) at 2.09 eV. That study's energy at a charge of 0 isn't plain r²SCAN's, whose self-interaction tends to spread a carrier. The trapped electron's energy is taken from its orbital, as calculated in the same structure without that carrier.", "At a charge of +1, it has 4 S at 2.68 Å, where Cd had 4 S at 2.53 Å.", "The defect's own relaxation in HSE06 gained 0.04 eV at +3, 0.02 eV at +2, 0.01 eV at +1 and 0.00 eV at 0.", "Spin–orbit coupling is left out, and could move a level in the 6p shell of Bi by half an eV or more, though hardly one in its 6s shell. No run was made at a negative charge, since the search stops where PBEsol shows no level of the defect's own for more electrons, so such a state isn't ruled out.", "A shallow level's depth isn't the hybrid's own, since the model takes the mass and permittivity that the study in r²SCAN used."], "on DD-RSH-CAM": ["Our DFT code then relaxed the perfect cell and four of the defect's structures in DD-RSH-CAM, on the same lattice but without dispersion forces. The perfect cell's atoms hardly moved. The valence-band top and the gap of 2.81 eV are DD-RSH-CAM's by our DFT code for the crystal's own cell, whose atoms were relaxed likewise, but on a k-mesh and with its symmetry kept. That hardly changed the gap. DD-RSH-CAM's share of exact exchange falls from 100% at short range to 18% at long range, which is the inverse of the crystal's electronic permittivity, and is half way between at 0.4 Å.", "At each structure's end our DFT code searched for a lower electronic state, with the net spin free. The atoms were held in that search, so it can miss a state that is lower only once they have moved. For the states that count it found none more than 0.03 eV lower.", "With r²SCAN+rVV10, VASP also relaxed the states that are stable or nearly so in a larger supercell, of 96 atoms whose images lie 13.5 Å apart, and corrected them likewise. That changed their energies by +0.01 eV at +2, −0.03 eV at +1 and −0.02 eV at 0. DD-RSH-CAM wasn't run in that cell, and its energies at those charges are given the same changes. Any other charge takes the change of the nearest one that was repeated without a trapped carrier. Where its own electron is spread and not trapped, that state takes the change of the one without it.", "As the Fermi level rises through the gap, the defect's charge goes from +2 to +1, then 0. (+2/+1) lies 0.28 eV above the valence-band top and 2.53 eV below the conduction-band bottom. (+1/0) lies 2.69 eV above the valence-band top and 0.12 eV below the conduction-band bottom. No negative state was found to be stable in the gap (but no starting structure put a second electron into the first one's distortion).", "Counting from the valence-band top, the study from r²SCAN+rVV10's energies, in HSE06's gap of 2.2 eV, has (+1/0) at 2.09 eV. That puts (+1/0) 0.14 eV below HSE06's conduction-band bottom. That study's energy at a charge of 0 isn't plain r²SCAN's, whose self-interaction tends to spread a carrier. The trapped electron's energy is taken from its orbital, as calculated in the same structure without that carrier.", "At a charge of +2, with one unpaired electron and 79% of the atoms' spin on four S, it has 4 S at 2.59 Å, where Cd had 4 S at 2.53 Å. At a charge of +1, it has 4 S at 2.67 Å, where Cd had 4 S at 2.53 Å. At a charge of 0, with one unpaired electron and 58% of the atoms' spin on one Bi, it has 4 S at 2.67 to 3.11 Å, where Cd had 4 S at 2.53 Å, and lies 0.7 Å off the site.", "The defect's own relaxation in DD-RSH-CAM gained 0.07 eV at +3, 0.04 eV at +2, 0.01 eV at +1 and 0.00 eV at 0.", "At a charge of +2 the defect can capture an electron from the conduction-band bottom, which frees 2.53 eV. The atoms then move, by 2.2 amu^½ Å in mass-weighted distance, and give 0.38 eV to phonons, so the emission peaks at 2.15 eV. Of that relaxation, 0.11 eV is the correction for the cell's size, mostly for the ions' polarisation beyond it. The motion and its forces are only those within the cell. By the forces that set off that motion, the phonons' mean energy is 36 meV, and so the Huang–Rhys factor is 10. That makes the band 0.28 eV wide at half its height in the cold, and 0.36 eV at 300 K. The two states' parabolas cross 3.0 eV up, which is the classical barrier to capture without light. Any error in DD-RSH-CAM's gap passes into these energies. Stiff modes rule the phonons' mean energy, so the Huang–Rhys factor is a lower bound. This hybrid's light, as it's calculated here, wasn't checked against measurement.", "Spin–orbit coupling is left out, and could move a level in the 6p shell of Bi by half an eV or more, though hardly one in its 6s shell. No run was made at a negative charge, since the search stops where PBEsol shows no level of the defect's own for more electrons, so such a state isn't ruled out. That near the valence-band top, and at so high a charge, (+2/+1) may not lie in the gap at all, given the error of the correction for the cell's size."]}, "run_times": ["HSE06 single point, with a search for lower states, in our DFT code (48 atoms): 164 s on 8 vCPUs (AMD EPYC).", "HSE06 relaxation, with a search for lower states, in our DFT code, 5 runs (48 atoms): 53 to 366 s each on 8 vCPUs (AMD EPYC, Intel Xeon).", "HSE06 band edges of the host in our DFT code (4 atoms): 5 s on 16 vCPUs (AMD EPYC).", "HSE06 relaxation of the host's own cell in our DFT code (4 atoms): 7 s on 8 vCPUs (AMD EPYC).", "DD-RSH-CAM single point, with a search for lower states, in our DFT code, 2 runs (48 atoms): 102 to 169 s each on 8 vCPUs (AMD EPYC, Intel Xeon).", "DD-RSH-CAM relaxation, with a search for lower states, in our DFT code, 5 runs (48 atoms): 79 to 536 s each on 8 vCPUs (AMD EPYC, Intel Xeon).", "DD-RSH-CAM band edges of the host in our DFT code (4 atoms): 6 s on 16 vCPUs (AMD EPYC).", "DD-RSH-CAM relaxation of the host's own cell in our DFT code (4 atoms): 24 s on 8 vCPUs (Intel Xeon).", "HSE06 single point of a reference in our DFT code, 2 runs (2 atoms): 16 to 17 s each on 8 vCPUs (AMD EPYC).", "r²SCAN+rVV10 single point, with a search for lower states, in our DFT code, 3 runs (48 atoms): 30 to 63 s each on 8 vCPUs (AMD EPYC, Intel Xeon).", "r²SCAN+rVV10 single point of a reference in our DFT code, 2 runs (2 atoms): 4 s each on 8 vCPUs (AMD EPYC)."]}